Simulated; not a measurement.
{"formula": "BaVO3", "space_group": "P1", "property": "a calculation that gave no result", "of": {"calculation": "the electrons' response", "settings": {"functional": "hse06"}}, "method": {"name": "the electrons' response in HSE06, for the crystal as relaxed in r²SCAN+U (U = 1 eV on V)", "program": "dft"}, "notes": ["The remaining notes are on the crystal's structure and ground state.", "In our tests on oxides, the gap in r²SCAN with a U missed measured ones by 0.5 eV on average, and was about as often too wide as too narrow.", "r²SCAN+U can choose the wrong magnetic order, or give one to a crystal that really has none.", "With a U, an order of the d orbitals can distort a crystal far more than it really does."], "caution": "The crystal's structure or ground state is in some doubt; see the notes after the results.", "structure": {"cell": {"a": 5.679, "b": 5.693, "c": 11.625, "alpha": 89.04, "beta": 89.88, "gamma": 60.17}, "sites": [["Ba", "1a", 0, 0, 0], ["Ba", "1a", 0.017, 0.9944, 0.3893], ["Ba", "1a", 0.3354, 0.3261, 0.1918], ["Ba", "1a", 0.3536, 0.3282, 0.8029], ["Ba", "1a", 0.6879, 0.6608, 0.5968], ["V", "1a", 0.0161, 0.9988, 0.6859], ["V", "1a", 0.354, 0.3287, 0.5017], ["V", "1a", 0.6445, 0.6654, 0.0973], ["V", "1a", 0.6898, 0.6624, 0.3203], ["V", "1a", 0.6953, 0.6581, 0.8735], ["O", "1a", 0.0209, 0.4937, 0.4024], ["O", "1a", 0.1836, 0.1468, 0.6054], ["O", "1a", 0.1884, 0.6604, 0.5972], ["O", "1a", 0.3649, 0.8163, 0.1938], ["O", "1a", 0.3695, 0.8191, 0.8017], ["O", "1a", 0.5198, 0.9956, 0.4009], ["O", "1a", 0.5222, 0.5083, 0.0001], ["O", "1a", 0.5236, 0.503, 0.393], ["O", "1a", 0.5312, 0.9618, 0.9992], ["O", "1a", 0.6899, 0.1587, 0.5962], ["O", "1a", 0.8185, 0.8084, 0.202], ["O", "1a", 0.829, 0.3641, 0.1948], ["O", "1a", 0.8533, 0.3276, 0.7932], ["O", "1a", 0.8628, 0.8279, 0.7911], ["O", "1a", 0.9656, 0.5178, 0.9904]], "relaxed_in": "r²SCAN+U (U = 1 eV on V)", "starting_structure": "a calculated one from the Materials Project"}, "ground_state": {"method": "r²SCAN+U", "program": "dft", "energy_above_hull_meV_per_atom": 63, "magnetic_order": "antiferromagnetic"}, "notes_on_the_results": {"notes": ["It was stopped before it finished.", "The remaining notes are on the crystal's structure and ground state.", "The crystal's relaxation began in space group P-3m1 with 25 atoms in the primitive cell, and didn't keep that symmetry.", "The lowest calculated mixture of competing phases rests on the fitted energy of V, with which that metal's compounds are usually off by 0.1 eV for each of its atoms, and seldom by over 0.3. Alloys and other metal-rich compounds of V are left out in r²SCAN+U, and one of them might lower the mixture."]}, "run_times": {"this_calculation": ["HSE06 single point (50 atoms, 16 k-points, spin-polarised): 78 min on 16 vCPUs (AMD EPYC).", "HSE06 DFPT permittivity and Born charges with their ground state, unfinished (50 atoms, 16 k-points, spin-polarised): 17 h on 32 vCPUs (AMD EPYC).", "Together these used 559 vCPU-hours."]}}